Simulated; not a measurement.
{"material": "amorphous Zr₅₇Ti₂₂Y₂₁ oxide", "family": "amorphous high-κ oxides", "design": {"base": "Zr", "second": "Y", "second_percent": 21, "third": "Ti", "third_percent": 22, "fourth": null, "fourth_percent": 0, "nitrogen": 0}, "nominal_atomic_percent": {"O": 65.46, "Ti": 7.6, "Y": 7.25, "Zr": 19.69}, "method": "One cell of this glass, which learned potentials quenched from the melt and DFT then relaxed. One cell's values scatter about the glass's. Springs kept the hot anions from pairing. So fast a quench leaves more disorder than a real glass has, and the composition may really crystallise or unmix. VASP then calculated the cells in r²SCAN+rVV10 at one k-point, without spin. A cell counts as relaxed if no force is over 0.15 eV/Å. A learned potential proposes how the ions follow a strain or a field, and directions in which it slides are pinned. That can leave one cell's modulus a fifth too high. The moduli are Voigt's averages, an upper bound. Neighbours are counted within 1.32 times the cation's usual distance to its three nearest anions, and their means are over the cations. The mean bond length averages each kind of bond's median. The formation energy is from the elements' crystals and molecules, whose runs had their own cutoff and k-meshes, with no correction. The electrons' responses are plain r²SCAN's. The spectrum is of independent electrons on a finer mesh, with the empty bands raised by HSE06's shift. Tauc's line is fitted where α is 30,000 to 200,000 per cm, and no gap is given where it ends well below the cells' lowest transitions. The index is at 633 nm, from ε∞ in a finite field, with that spectrum's dispersion.", "check_against_measurements": {"summary": "Against measurements on dense films and bulk glasses of oxides and oxynitrides, this method's mean error, and its root-mean-square error in a change, were: density 1% low and 5% (45 cases); Young's modulus 18% low and 21% (29 cases); index 1% high and 3% (34 cases); dielectric constant κ 3% low and 37% (76 cases); Tauc gap 13% low and 23% (31 cases, and 1 with no value). Over amorphous materials of all sorts, they were 1% high and 2% for 50 bond lengths, and 1% high and 13% for 53 coordination numbers. No formation energy or thermal conductivity was compared.", "properties": {"density": {"bar": "met", "least_change_taken_as_resolved": "12%"}, "Young's modulus": {"bar": "missed, with an error in a change of 21% (23% among films), against a bar of 11% and 64% for predicting no change", "least_change_taken_as_resolved": "26%"}, "refractive index": {"bar": "missed, with an error in a change of 4.1% among films, against a bar of 3.5% and 19% for predicting no change", "least_change_taken_as_resolved": "7%"}, "dielectric constant κ": {"bar": "missed, with an error in a change of 37% (45% among films), against a bar of 15% and 90% for predicting no change", "least_change_taken_as_resolved": "57%"}, "Tauc gap": {"bar": "missed, with an error in a change of 23%, against a bar of 9% and 39% for predicting no change", "least_change_taken_as_resolved": "26%"}, "mean bond length": {"bar": "missed, with an error in a change of 2.7% among films, against a bar of 2% and 22% for predicting no change", "least_change_taken_as_resolved": "4%"}, "mean coordination number": {"bar": "missed, with an error in a change of 13% (15% among films), against a bar of 10% and 69% for predicting no change", "least_change_taken_as_resolved": "17%"}}}, "known_limit": "In the comparison with measurements, five of nine films with much La or Zr had a calculated κ of 1.6 to 1.8 times the measured one, though two of LaLuO₃ had a third too little. So a rise in κ that comes from adding either may not be real.", "atoms_in_the_cell": {"O": 65, "Ti": 8, "Y": 6, "Zr": 20}, "density_g_per_cm3": 5.182, "youngs_modulus_gpa": 132.332, "mean_coordination": 6.382, "mean_bond_length_angstrom": 2.127, "formation_energy_ev_per_atom": -3.637, "static_dielectric_constant": 24.948, "refractive_index": 2.213, "tauc_gap_ev": 4.352, "bulk_modulus_gpa": 146.008, "shear_modulus_gpa": 49.05, "electronic_dielectric_constant": 4.704, "hse06_gap_between_levels_at_gamma_ev": 4.243, "failures": [], "structure_from_the_learned_potential": {"cubic_cell_side_angstrom": 10.669, "positions_angstrom": {"O": [[7.506, 0.097, 10.614], [1.395, 8.913, 4.048], [0.217, 0.494, 3.077], [9.067, 6.891, 6.891], [8.931, 10.194, 5.003], [7.836, 4.155, 7.478], [8.74, 5.089, 2.089], [10.361, 4.723, 6.242], [6.445, 1.965, 4.869], [8.637, 10.119, 2.293], [10.385, 3.027, 1.833], [4.015, 2.303, 3.929], [8.173, 1.105, 7.19], [2.516, 1.276, 8.88], [0.39, 2.434, 7.079], [5.743, 8.54, 10.194], [8.911, 2.403, 4.748], [3.56, 10.436, 4.636], [7.752, 7.501, 1.269], [1.567, 3.287, 10.398], [4.829, 1.06, 7.512], [8.638, 8.618, 9.385], [6.176, 0.265, 2.345], [4.951, 0.628, 10.343], [8.311, 5.034, 4.55], [3.463, 7.903, 4.926], [8.028, 2.042, 2.084], [3.318, 9.245, 7.46], [7.105, 3.217, 10.178], [2.791, 0.152, 2.035], [9.406, 1.727, 10.109], [6.649, 9.487, 7.966], [10.262, 3.967, 8.935], [10.359, 0.167, 8.106], [3.006, 2.436, 6.153], [2.233, 3.991, 7.959], [0.388, 5.452, 0.283], [0.872, 0.558, 0.275], [8.302, 7.845, 3.849], [1.932, 5.699, 5.9], [8.408, 5.859, 9.472], [5.865, 4.654, 4.315], [2.311, 2.794, 2.255], [5.178, 8.478, 2.241], [0.459, 6.32, 8.349], [0.804, 5.197, 2.974], [2.608, 7.658, 1.897], [1.21, 0.277, 5.591], [2.784, 6.365, 9.437], [5.89, 7.373, 4.528], [4.442, 3.247, 9.354], [1.04, 8.291, 6.723], [5.654, 5.592, 1.926], [5.665, 5.97, 9.645], [5.347, 3.995, 6.843], [3.107, 5.018, 1.278], [4.89, 2.752, 1.371], [3.42, 5.476, 3.896], [3.199, 9.059, 10.106], [6.234, 6.903, 7.143], [0.703, 8.601, 9.991], [0.928, 2.97, 4.528], [0.029, 8.498, 1.766], [6.102, 10.008, 4.863], [10.642, 7.061, 4.49]], "Ti": [[2.178, 9.406, 5.686], [1.428, 3.775, 6.134], [4.855, 8.849, 3.991], [1.442, 5.048, 9.326], [1.468, 4.254, 1.466], [3.534, 2.473, 7.965], [9.295, 5.197, 7.897], [0.204, 6.631, 6.209]], "Y": [[9.052, 3.962, 0.209], [4.312, 6.84, 0.6], [7.431, 8.332, 5.82], [3.129, 1.733, 0.427], [4.569, 5.958, 5.73], [9.765, 7.321, 0.135]], "Zr": [[4.708, 1.213, 5.467], [6.962, 7.462, 8.931], [7.6, 0.706, 3.736], [4.395, 4.099, 2.802], [9.918, 1.062, 6.164], [7.281, 6.183, 3.004], [1.804, 9.348, 0.999], [6.417, 1.73, 0.744], [6.83, 9.261, 1.214], [8.437, 10.613, 8.803], [2.115, 1.251, 3.678], [9.872, 1.008, 1.417], [7.172, 3.702, 5.575], [4.745, 10.014, 8.83], [9.872, 4.039, 3.635], [1.963, 6.843, 3.629], [1.963, 8.057, 8.632], [9.995, 8.993, 3.574], [0.494, 1.897, 9.064], [6.064, 4.263, 8.788]]}}, "structure_relaxed_by_dft": {"cubic_cell_side_angstrom": 10.66, "positions_angstrom": {"O": [[7.496, 0.115, 10.595], [1.4, 8.912, 4.056], [0.217, 0.478, 3.062], [9.059, 6.895, 6.883], [8.921, 10.191, 4.994], [7.841, 4.149, 7.466], [8.718, 5.067, 2.091], [10.345, 4.717, 6.225], [6.453, 1.941, 4.861], [8.637, 10.104, 2.273], [10.385, 3.023, 1.826], [4.027, 2.269, 3.92], [8.166, 1.114, 7.177], [2.537, 1.303, 8.861], [0.386, 2.433, 7.057], [5.728, 8.562, 10.189], [8.908, 2.406, 4.73], [3.551, 10.412, 4.636], [7.727, 7.477, 1.254], [1.565, 3.292, 10.402], [4.82, 1.05, 7.505], [8.623, 8.626, 9.416], [6.175, 0.283, 2.321], [4.945, 0.649, 10.322], [8.288, 5.041, 4.558], [3.45, 7.886, 4.946], [8.036, 2.05, 2.064], [3.312, 9.229, 7.452], [7.105, 3.22, 10.149], [2.795, 0.159, 2.033], [9.412, 1.722, 10.083], [6.65, 9.442, 7.936], [10.265, 3.964, 8.922], [10.363, 0.16, 8.082], [3.018, 2.475, 6.134], [2.213, 3.97, 7.971], [0.381, 5.447, 0.281], [0.895, 0.576, 0.269], [8.277, 7.849, 3.837], [1.926, 5.688, 5.91], [8.401, 5.843, 9.461], [5.839, 4.606, 4.319], [2.326, 2.809, 2.266], [5.205, 8.471, 2.254], [0.459, 6.316, 8.335], [0.793, 5.197, 2.98], [2.621, 7.673, 1.914], [1.219, 0.283, 5.587], [2.771, 6.365, 9.431], [5.874, 7.335, 4.537], [4.447, 3.282, 9.352], [1.032, 8.289, 6.723], [5.623, 5.6, 1.944], [5.662, 5.988, 9.672], [5.335, 3.947, 6.847], [3.083, 5.035, 1.277], [4.885, 2.773, 1.36], [3.406, 5.466, 3.904], [3.182, 9.074, 10.096], [6.242, 6.822, 7.157], [0.684, 8.591, 10.003], [0.931, 2.96, 4.522], [0.038, 8.455, 1.789], [6.088, 9.987, 4.833], [10.625, 7.068, 4.5]], "Ti": [[2.183, 9.396, 5.698], [1.445, 3.757, 6.118], [4.843, 8.815, 3.995], [1.439, 5.04, 9.328], [1.465, 4.252, 1.47], [3.573, 2.503, 7.948], [9.293, 5.191, 7.88], [0.202, 6.623, 6.218]], "Y": [[9.043, 3.961, 0.203], [4.312, 6.84, 0.608], [7.413, 8.317, 5.828], [3.127, 1.736, 0.424], [4.559, 5.926, 5.73], [9.748, 7.304, 0.155]], "Zr": [[4.72, 1.187, 5.455], [6.956, 7.461, 8.936], [7.608, 0.72, 3.706], [4.371, 4.085, 2.813], [9.915, 1.055, 6.149], [7.259, 6.186, 3.006], [1.796, 9.343, 1.001], [6.406, 1.739, 0.729], [6.84, 9.263, 1.2], [8.446, 10.617, 8.793], [2.118, 1.243, 3.676], [9.873, 1.018, 1.398], [7.17, 3.684, 5.573], [4.732, 10.007, 8.824], [9.847, 4.05, 3.635], [1.949, 6.843, 3.627], [1.939, 8.059, 8.63], [9.988, 8.983, 3.582], [0.52, 1.911, 9.04], [6.081, 4.297, 8.777]]}}, "run_times": ["melt and quench on the learned potential PET-MAD-S 1.6 (with VASP's single points, to correct its pressure), 6 runs (99 to 104 atoms): 5,641 to 8,816 s each on 4 vCPUs (AMD EPYC).", "r²SCAN+rVV10 relaxation in VASP, 6 runs (99 to 104 atoms): 458 to 2,129 s each on 16 vCPUs (AMD EPYC, Intel Xeon).", "r²SCAN response to a field in VASP, 4 runs (99 to 104 atoms): 1,281 to 2,971 s each on 16 vCPUs (AMD EPYC, Intel Xeon).", "r²SCAN+rVV10 force constants in VASP, 4 runs (99 to 104 atoms): 698 to 1,546 s each on 16 vCPUs (AMD EPYC, Intel Xeon).", "r²SCAN+rVV10 elastic constants in VASP, 6 runs (99 to 104 atoms): 788 to 2,043 s each on 16 vCPUs (AMD EPYC, Intel Xeon).", "HSE06 levels in VASP, 4 runs (99 to 104 atoms): 227 to 583 s each on 16 vCPUs (AMD EPYC, Intel Xeon).", "r²SCAN optical spectrum in VASP, 4 runs (99 to 104 atoms): 818 to 1,468 s each on 16 vCPUs (AMD EPYC, Intel Xeon)."]}